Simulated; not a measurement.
{"formula": "NaGa2PaCl8", "space_group": "P2/m", "property": "refractive index and optical absorption", "method": {"name": "r²SCAN+rVV10 by independent particles, moved to HSE06's gap, without excitons, local fields, phonons or spin–orbit coupling", "program": "dft", "known_error": "In our tests on 54 crystals with direct gaps over 1.2 eV, it missed the refractive index measured below the gap by 3% on average, while Abbe numbers were about a quarter too high, and absorption near the edge was often only half the measured."}, "notes": ["The onsets share the error of HSE06's gap. In our three tests on gaps that end in an empty f level, HSE06 without spin–orbit coupling lay 0 to 1.1 eV above the measured optical gap.", "Coordinates of k are in the reciprocal axes of the conventional cell.", "The remaining notes are on the crystal's structure and ground state.", "Few compounds of Pa have been made, so a missing competing phase is likelier than usual.", "Where empty 5f levels set the gap, that in r²SCAN+rVV10 can be far narrower than a hybrid functional's, and we haven't tested it against measurement.", "With spin–orbit coupling a gap in r²SCAN+rVV10 is usually too narrow, so it needn't be nearer the real one than the gap without."], "caution": "Some of these results are doubtful; see the notes after them.", "values": {"refractive_index_at_long_wavelengths": 1.93, "electronic_permittivity": 3.74, "refractive_index_at_589_nm": 2.31, "refractive_index_at_589_nm_by_polarisation": {"along b": 2.13, "at 7° from a": 2.24, "nearly perpendicular to the ab plane": 2.54}, "birefringence_at_long_wavelengths": 0.095, "birefringence_at_589_nm": 0.411, "abbe_number": null, "onset_of_direct_absorption_at_1_per_μm_eV": 2.11, "onset_above_band_gap_eV": 0.25, "onset_of_direct_absorption_at_10_per_μm_eV": 2.24, "direct_absorption_at_589_nm_per_μm": 0.88, "efficiency_of_an_ideal_solar_cell_0.5_μm_thick_by_direct_absorption_percent": 18.0}, "structure": {"cell": {"a": 6.458, "b": 8.284, "c": 6.773, "beta": 94.67}, "sites": [["Na", "1a", 0, 0, 0], ["Ga", "2l", 0.5, 0.2242, 0.5], ["Pa", "1b", 0, 0.5, 0], ["Cl", "2m", 0.358, 0, 0.2576], ["Cl", "2n", 0.3492, 0.5, 0.1936], ["Cl", "4o", 0.1207, 0.2751, 0.7719]], "relaxed_in": "r²SCAN+rVV10", "starting_structure": "a calculated one from the Alexandria database"}, "ground_state": {"method": "r²SCAN+rVV10", "program": "dft", "energy_above_hull_meV_per_atom": 137, "magnetic_order": "none"}, "notes_on_the_results": {"notes": ["Every transition is moved up by 0.97 eV, which makes the least direct gap 1.86 eV, as in HSE06. That is also its band gap, to within 0.02 eV.", "The transition across r²SCAN+rVV10's least direct gap, at the zone-boundary point k = (0, 0, 0.5), is forbidden or nearly so: its Kane energy 2|p|²/m is under 0.01 eV. No transition at that point up to 3.0 eV higher has a mean Kane energy of 1 eV.", "Some polarisation reaches 1 per μm at 2.09 eV, and at 2.19 eV all of them do, a spread of 0.11 eV. The first polarisation lies along c and the last along b, 90° apart.", "Up to 9 eV, the mean ε₂, smoothed by 0.1 eV, has 6 peaks, of which the lowest in energy and the most prominent are 1.7 at 2.3 eV, 2.3 at 2.7 eV, 3.0 at 4.9 eV and 5.0 at 7.4 eV.", "Light of 589 nm lies above the direct gap, so the index there is the real part of a complex one, which we haven't tested and which can change fast with the wavelength. The mean index rises by 0.1410 from 656 to 486 nm, for an Abbe number of 9.4, which doesn't count, since the crystal absorbs at or near those wavelengths.", "Sunlight (AM1.5G) offers 18.1 mA/cm² above the band gap of 1.85 eV, of which a film 500 nm thick on a mirror, with no reflection at its front, absorbs 12.7. With only the radiative loss of a perfect absorber with that gap, a film's efficiency would be 18.0%. That is as uncertain as the absorption near the edge.", "The shift exceeds the gap that it corrects, so the strength of the absorption near the edge is uncertain. Local fields would lower the index and the absorption most for light polarised perpendicular to its layers. In our tests on four layered semiconductors, that index less the one within the layers was 0.2 to 0.6 too high, so a large birefringence may be half the real one, and a small one many times too small or of the wrong sign. If p, d or f levels of Pa form a band edge, spin–orbit coupling mixes them, which can brighten a weak or forbidden transition, though not one that parity forbids, and can shrink the spread between polarisations. r²SCAN+rVV10 misplaces the f levels of Pa, so the transitions from or to them are unreliable.", "Spin–orbit coupling, which is left out, narrows the least direct gap by 0.18 eV, and may move the onsets by as much. The absorption at 589 nm could then be much stronger."]}, "run_times": {"this_property": ["HSE06 single point with band energies (12 atoms, 54 k-points, bands at 6 k-points): 2.1 min on 32 vCPUs (Intel Xeon).", "r²SCAN+rVV10 single point with independent-particle optics (12 atoms, 96 k-points, 48-point k-mesh for the optics, 128 bands, k·p interpolation between the k-points): 25 s on 16 vCPUs (Intel Xeon).", "r²SCAN+rVV10 single point with independent-particle optics (12 atoms, 96 k-points, 1 k-point for the optics, 32 empty bands): 34 s on 16 vCPUs (Intel Xeon).", "Together these used 83 vCPU-minutes."]}}